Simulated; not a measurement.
{"formula": "Zr2Co3Sn2", "space_group": "R3m", "property": "surface energy and work function", "of": {"face": "(1 0 -1 1)", "terminations": ["half a plane of Sn, with Zr at 0.90 Å beneath it as cut", "half a plane of Sn, with Co at 0.48 Å, Zr at 0.93 Å, Co at 1.42 Å, Sn at 1.90 Å and Co at 2.35 Å beneath it as cut"]}, "method": {"name": "r²SCAN on a slab", "program": "dft", "known_error": "In our r²SCAN tests on four faces of Fe and Ni, work functions were 0.25 to 1.0 eV too low, and Fe's mean surface energy matched measurement; other magnets' are untested."}, "notes": ["The slab was started in the crystal's magnetic order, and no other was tried at the face.", "The surface stress is rough: in our test on one face of a metal, it went from 0.8 to 1.9 N/m with the mesh and the thickness.", "The moments are sizes, for each element's outermost atoms, however deep those lie. Each is within a sphere whose radius is about 0.4 of its atom's shortest bond, so a change in that bond at the face changes the value by that alone.", "The cut leaves half of one plane on each side, and a face that ends in a whole plane can have very different values.", "The cut breaks 15.8 Zr–Sn (3.03 to 3.20 Å), 14.2 Co–Sn (2.64 to 2.71 Å), 12.7 Zr–Co (2.63 to 2.74 Å) and 6.3 Co–Co (3.08 to 3.09 Å) bonds per nm², for the two new faces together.", "The slab's two sides differ, so its energy and stress are their means, and any pair of numbers is in the order of the terminations.", "The slab is bare and stoichiometric. A learned potential (PET-OMat) chose its cut and starting positions, from which r²SCAN relaxed it, with its middle held. A reconstruction may have been missed, and no other thickness was tried.", "The values leave out spin–orbit coupling.", "The remaining notes are on the crystal's structure and ground state.", "r²SCAN puts the magnetic metals Cr, Fe and Co too low in energy beside many of their compounds, so one that has been made can seem unstable, most of all where that element is among its competing phases.", "r²SCAN can give a metal moments that are too large, or that the real one lacks, and can choose the wrong order."], "caution": "The crystal's structure or ground state is in some doubt; see the notes after the results.", "structure": {"cell": {"a": 4.381, "c": 21.365}, "sites": [["Zr", "3a", 0, 0, 0], ["Zr", "3a", 0, 0, 0.4923], ["Co", "3a", 0, 0, 0.1237], ["Co", "3a", 0, 0, 0.619], ["Co", "3a", 0, 0, 0.8722], ["Sn", "3a", 0, 0, 0.2494], ["Sn", "3a", 0, 0, 0.7445]], "relaxed_in": "r²SCAN", "starting_structure": "a calculated one from the Open Quantum Materials Database", "slab": {"atoms": 42, "thickness_A": 11.2, "surface_cell": {"a": 7.54, "b": 8.74, "gamma": 106.5}}}, "values": {"mean_surface_energy_J_per_m2": 1.89, "work_function_eV": [3.84, 4.01], "mean_tensile_surface_stress_averaged_over_directions_N_per_m": 1.7, "outer_atoms_move_out_from_slab_middle_A": [{"Sn": -0.02}, {"Sn": 0.0}], "moment_within_spheres_of_topmost_atoms_μB": [{"Co": 1.58}, {"Co": 1.5}], "their_moment_within_spheres_in_the_crystal_μB": [{"Co": 0.88}, {"Co": 0.84}]}, "ground_state": {"method": "r²SCAN", "program": "dft", "energy_above_hull_meV_per_atom": 16, "magnetic_order": "antiferromagnetic"}, "notes_on_the_results": {"notes": ["Another cut of this face gives 1.86 J/m², as the mean of its two sides.", "The remaining notes are on the crystal's structure and ground state.", "In its magnetic order, a distortion strains the crystal by up to 0.6% and shifts atoms by up to 0.03 Å, which is averaged out in the structure that is given."]}, "run_times": {"this_property": ["The learned potential PET-OMat, first guess at the structure, which DFT may not use (14 atoms): 11 s on 4 vCPUs (AMD EPYC).", "The learned potential PET-OMat, screening and relaxations of candidate slabs, 3 runs (at most 96 atoms): from 63 s (1 face) to 2.6 min (14 faces) on 16 vCPUs (Intel Xeon), summing to 5.0 min.", "r²SCAN relaxation in a fixed cell, 5 runs (spin-polarised, cell with vacuum): from 1.7 min (28 atoms, 45 k-points, 5 steps) to 24 min (56 atoms, 25 k-points, 6 steps) on 16 vCPUs, summing to 44 min.", "r²SCAN single point, 9 runs (spin-polarised): from 1.7 min (14 atoms, 1,040 k-points) to 23 min (56 atoms, 56 k-points, cell with vacuum) on 16 vCPUs, summing to 55 min.", "Together these used 28 vCPU-hours.", "These runs were for 5 cuts of its faces together."]}}